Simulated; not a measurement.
{"material": "HfO2 with Sm on 6.25% of the cation sites and compensating vacancies on 1.56% of the O sites, stress-free", "series": ["HfO2 with 2 X on cation sites and 1 anion vacancy, in a cell of 32 formula units, stress-free: the element X changes", "Fluorite oxides with 2 Sm on cation sites and 1 anion vacancy, in a cell of 32 formula units, stress-free: the host changes", "HfO2 with 2n Sm on cation sites and n anion vacancies, in a cell of 32 formula units, stress-free: the number n changes"], "method": "Plane-wave PAW DFT in our DFT code, with static nuclei, in a neutral periodic cell of 32 formula units, Hf30Sm2O63. Structures were searched with the learned potential PET-MAD, which also proposed the steps, and relaxed on r²SCAN+rVV10's forces at the k-point (¼, ¼, ¼). Values in r²SCAN, PBEsol and LDA are each relaxed again in that functional, on its own lattice, and HSE06's are single points on the r²SCAN+rVV10 structures. Energies, gaps and charges are taken on four k-points that include Γ, after a search for lower electronic states, which also tries spin in the main method, and in the others if the gap is narrow. A gap is between the last filled and the first empty level there, a defect's included. The smooth cutoff is centred at 570 eV, or 510 eV in HSE06. The cell's edges are free and its angles held. The polar phase's long axis is a, its polar and spacer layers alternate along b, and its polar axis is c. Space groups are those of the pure oxides. The starting state was tested for a plateau by relaxing its atoms further, towards 0.001 eV/Å, and then its cell if they moved, and any fall of over 0.5 meV per formula unit was kept. The reversed states and any minimum on a route weren't tested so. The cations are in one fixed quasi-random arrangement. The 4f shell of Sm is held in the core. Coordinations are Hoppe's effective ones, with their weighted bond lengths. The dopants' and vacancies' sites aren't searched again in the reversed state, so it can differ in energy. Uniform reversal is a climbing elastic band on which the rows of anions along c are held in step, as is the ions' net shift along a and b. The atoms are otherwise free. A barrier is its top over the starting state. That top wasn't tested for a second unstable direction, so a lower way may lie beside it. The polarisation is half the charge that a reversal moves along c, by Berry phases. Those phases, and the images' and the reversed state's energies, are at (¼, ¼, ¼). The steepest slope is the field along c at which the band's own path would run downhill throughout. Nothing is relaxed in a field, so it only estimates the intrinsic coercive field. Real films switch by nuclei and moving walls, at lower fields. The free path holds no atoms, and its barrier depends on the cell's size. It was searched with PET-MAD, on which its way between the saddles rests. The other methods have only the saddle that is highest in the main one.", "known_errors": ["The checks against measurements give mean differences, for r²SCAN+rVV10 unless another method is named. Our marks were set beforehand. A value's is in brackets, and changes between compositions or stresses have to be within 50% of their size, with 80% going the right way.", "The polarisation by the tetragonal route, against spontaneous ones inferred from Y-doped HfO2 films: 12% off on 3 values (mark 20%). This met our marks.", "That polarisation, against √3 times the remanent one of (111) HfO2 films with Ce, Y or Zr: 2.1 times as large on 5 values (mark 20%); the changes are 46% off; 2 of 2 go the right way. This missed our marks. A remanent value counts only the part of a film that is polar and switches.", "The steepest slope of a uniform reversal's energy against its polarisation, on the route where it's least, against the coercive fields along c of (111) HfO2 films with Ce, Y or Zr: 7.7 times as large on 5 values (mark 50%). This missed our marks. Films switch by nuclei and moving walls.", "Barriers have no measured values. Other dopants weren't checked, nor the effects of vacancies or strain.", "VASP's r²SCAN+rVV10 differs by 4% on 22 barriers (of 74 meV per formula unit on average).", "In undoped crystals, on 24 barriers (of 106 meV per formula unit on average), the differences from the RPA are 5% for r²SCAN+rVV10, 7% for r²SCAN, 5% for PBEsol, 9% for LDA and 12% for HSE06.", "The free path is searched twice, the second time harder, and the lower sound one is kept. ", "Our DFT code warns that the Berry phases' mesh is coarse, but 2×2×4 k-points changed 15 polarisations by 0.3% at most.", "Another quasi-random arrangement of the dopants changed 48 uniform barriers by 11% on average, and 37 meV per formula unit at most."], "starting_state": {"r²SCAN+rVV10": {"a_b_c_A": [5.255, 5.039, 5.079], "volume_per_cation_site_A3": 33.62, "by_element": {"Sm": {"coordination": 6.4, "bond_A": 2.316, "bader_charge_e": 2.19}, "Hf": {"coordination": 6.7, "bond_A": 2.129, "bader_charge_e": 2.73}, "O": {"coordination": 3.4, "bond_A": 2.134, "bader_charge_e": -1.37}}, "mean_anion_shifts_from_fluorite_A": {"tetragonal_along_a": 0.346, "polar_along_c": 0.275, "antipolar_along_c": 0.275}}, "gap_eV": {"r²SCAN+rVV10": 3.82, "HSE06": 4.91}}, "uniform_reversal": {"by the tetragonal structure": {"motion": "The threefold oxygens go back through their fluorite sites, and the same layers end polar.", "barrier_meV_per_formula_unit": {"r²SCAN+rVV10": 72.3, "r²SCAN": 70.7, "PBEsol": 66.0, "LDA": 64.4, "HSE06": 65.8}, "polarisation_uC_per_cm2": {"r²SCAN+rVV10": 48.8, "r²SCAN": 47.0, "PBEsol": 49.1, "LDA": 51.3}, "steepest_slope_as_a_field_there_and_back_MV_per_cm": {"r²SCAN+rVV10": [15.8, 11.2], "r²SCAN": [14.8, 10.7], "PBEsol": [15.2, 10.8], "LDA": [15.1, 10.8]}, "reversed_state's_energy_meV_per_formula_unit": {"r²SCAN+rVV10": 29.6, "r²SCAN": 28.6, "PBEsol": 25.4, "LDA": 26.3}, "r²SCAN+rVV10": {"tetragonal_minimum": "a distorted one, in which only 27% of the Hf and Zr that could have eight bonds keep them", "anions'_mean_travel_against_the_cations_A": 0.535, "effective_charge_of_an_anion_over_that_travel_e": -1.94, "images": {"charge_switched_uC_per_cm2": [0.0, 6.3, 13.0, 20.3, 28.0, 35.6, 40.5, 47.3, 58.0, 68.4, 80.3, 89.8, 97.6], "energy_meV_per_formula_unit": [0.0, 9.8, 31.4, 50.1, 56.9, 51.0, 45.3, 52.0, 65.4, 72.2, 61.0, 39.6, 29.6], "largest_force_left_eV_per_A": 0.08}}, "top": {"r²SCAN+rVV10": {"a_b_c_A": [5.214, 5.084, 5.085], "volume_per_cation_site_A3": 33.69, "by_element": {"Sm": {"coordination": 7.0, "bond_A": 2.324, "bader_charge_e": 2.2}, "Hf": {"coordination": 6.3, "bond_A": 2.124, "bader_charge_e": 2.73}, "O": {"coordination": 3.2, "bond_A": 2.133, "bader_charge_e": -1.37}}, "mean_anion_shifts_from_fluorite_A": {"tetragonal_along_a": 0.283, "polar_along_c": -0.095, "antipolar_along_c": -0.078}}, "gap_eV": {"r²SCAN+rVV10": 4.26, "HSE06": 5.37}}}, "with the layers changing roles": {"motion": "The spacer layers turn polar as the polar ones turn into spacers. Halfway is the Pbcn structure, or the tetragonal one where the antipolar shift vanishes.", "barrier_meV_per_formula_unit": {"r²SCAN+rVV10": 90.5, "r²SCAN": 64.8, "PBEsol": 87.5, "HSE06": 53.7}, "HSE06_along_the_band": {"about": "The r²SCAN+rVV10 top is image 8, where the start is 0. HSE06 was run on each inner image whose r²SCAN+rVV10 energy over the start is positive and exceeds 80% of HSE06's at that top, and its highest counts as its top. Its own path wasn't relaxed.", "energy_by_image_meV_per_formula_unit": {"2": 29.7, "3": 43.4, "4": 36.8, "5": 30.9, "6": 30.8, "7": 39.7, "8": 50.1, "9": 53.7, "10": 41.6}}, "another_way": "In r²SCAN+rVV10 this band keeps an antipolar shift halfway, as the Pbcn structure does. A second band to the same state, begun by the tetragonal structure, has a barrier of 67.0 meV per formula unit. So this route's other values aren't for the lowest way to that state. It's also under the other routes' barriers to reversal.", "polarisation_uC_per_cm2": {"r²SCAN+rVV10": 48.6, "r²SCAN": 46.3, "PBEsol": 48.5, "LDA": 50.9}, "steepest_slope_as_a_field_there_and_back_MV_per_cm": {"r²SCAN+rVV10": [16.3, 12.9], "r²SCAN": [12.9, 10.4], "PBEsol": [15.7, 12.4]}, "reversed_state's_energy_meV_per_formula_unit": {"r²SCAN+rVV10": 21.3, "r²SCAN": 20.2, "PBEsol": 20.2, "LDA": 21.9}, "no_field": "In LDA the band takes another way, or is too irregular for one.", "antipolar_shift_near_halfway_A": {"r²SCAN+rVV10": 0.33, "r²SCAN": 0.36, "PBEsol": 0.32, "LDA": 0.02}, "r²SCAN+rVV10": {"anions'_mean_travel_against_the_cations_A": 0.533, "effective_charge_of_an_anion_over_that_travel_e": -1.94, "images": {"charge_switched_uC_per_cm2": [0.0, 9.4, 20.0, 30.5, 40.0, 43.7, 48.0, 51.8, 57.1, 66.1, 76.4, 87.6, 97.2], "energy_meV_per_formula_unit": [0.0, 14.2, 49.3, 76.5, 83.9, 83.5, 84.3, 87.9, 90.6, 83.5, 60.6, 32.2, 21.3], "largest_force_left_eV_per_A": 0.07}}, "top": {"r²SCAN+rVV10": {"a_b_c_A": [5.5, 5.03, 5.141], "volume_per_cation_site_A3": 35.56, "by_element": {"Sm": {"coordination": 6.1, "bond_A": 2.317, "bader_charge_e": 2.21}, "Hf": {"coordination": 5.7, "bond_A": 2.084, "bader_charge_e": 2.73}, "O": {"coordination": 2.9, "bond_A": 2.092, "bader_charge_e": -1.37}}, "mean_anion_shifts_from_fluorite_A": {"tetragonal_along_a": 0.457, "polar_along_c": -0.043, "antipolar_along_c": 0.3}}, "gap_eV": {"r²SCAN+rVV10": 3.97, "HSE06": 5.08}}}, "across the cation planes": {"motion": "The threefold oxygens go on through a plane of cations, by the Pbcm structure. That moves charge the opposite way to the other two routes.", "barrier_meV_per_formula_unit": {"r²SCAN+rVV10": 157.4, "r²SCAN": 168.8, "PBEsol": 157.7, "LDA": 155.3, "HSE06": 184.9}, "polarisation_uC_per_cm2": {"r²SCAN+rVV10": 66.8, "r²SCAN": 68.2, "PBEsol": 66.8, "LDA": 66.5}, "steepest_slope_as_a_field_there_and_back_MV_per_cm": {"r²SCAN+rVV10": [18.2, 17.9], "r²SCAN": [19.1, 18.9], "PBEsol": [18.3, 18.3], "LDA": [18.8, 18.6]}, "reversed_state's_energy_meV_per_formula_unit": {"r²SCAN+rVV10": 4.4, "r²SCAN": 4.5, "PBEsol": 3.9, "LDA": 3.7}, "r²SCAN+rVV10": {"anions'_mean_travel_against_the_cations_A": 0.698, "effective_charge_of_an_anion_over_that_travel_e": -2.04, "images": {"charge_switched_uC_per_cm2": [0.0, 8.0, 18.0, 31.8, 48.3, 66.8, 84.9, 101.4, 115.4, 126.1, 133.6], "energy_meV_per_formula_unit": [0.0, 12.3, 49.2, 95.4, 139.2, 157.3, 140.8, 98.3, 47.6, 13.8, 4.4], "largest_force_left_eV_per_A": 0.07}}, "top": {"r²SCAN+rVV10": {"a_b_c_A": [5.282, 4.987, 5.0], "volume_per_cation_site_A3": 32.93, "by_element": {"Sm": {"coordination": 6.6, "bond_A": 2.344, "bader_charge_e": 2.19}, "Hf": {"coordination": 6.2, "bond_A": 2.114, "bader_charge_e": 2.71}, "O": {"coordination": 3.1, "bond_A": 2.109, "bader_charge_e": -1.36}}, "mean_anion_shifts_from_fluorite_A": {"tetragonal_along_a": 0.354, "polar_along_c": 0.616, "antipolar_along_c": 0.615}}, "gap_eV": {"r²SCAN+rVV10": 3.84, "HSE06": 4.87}}}}, "easiest_uniform_route": {"r²SCAN+rVV10": "with the layers changing roles", "r²SCAN": "with the layers changing roles", "note": "r²SCAN+rVV10 counts the second band with the layers changing roles. The other methods have only the first bands."}, "lowest_free_path_found": {"search": "PET-MAD relaxed 14 paths, towards 3 reversed states. The one that was kept, by its r²SCAN+rVV10 top, began as the route across the cation planes, taken by single rows of oxygen. It has 10 high summits in PET-MAD, of which r²SCAN+rVV10 refined 2. No path began from the second, lower band with the layers changing roles, which might have led to a lower one.", "barrier_meV_per_formula_unit": {"r²SCAN+rVV10": 48.1, "r²SCAN": 53.5, "PBEsol": 48.3, "LDA": 46.8}, "PET-MAD": {"deepest_well_on_the_way_under_both_polar_states_meV_per_formula_unit": 9}, "r²SCAN+rVV10": {"barrier_eV_per_cell": 1.54, "barrier_over_the_lowest_uniform_one": 0.72, "rows_of_oxygen_at_the_top": {"under a fifth of the way": 4, "on their way": 4, "over four fifths of the way": 0}}, "top": {"r²SCAN+rVV10": {"a_b_c_A": [5.242, 5.012, 5.068], "volume_per_cation_site_A3": 33.28, "by_element": {"Sm": {"coordination": 6.2, "bond_A": 2.318, "bader_charge_e": 2.19}, "Hf": {"coordination": 6.6, "bond_A": 2.128, "bader_charge_e": 2.72}, "O": {"coordination": 3.3, "bond_A": 2.13, "bader_charge_e": -1.36}}, "mean_anion_shifts_from_fluorite_A": {"tetragonal_along_a": 0.346, "polar_along_c": 0.474, "antipolar_along_c": 0.477}}, "gap_eV": {"r²SCAN+rVV10": 3.96, "HSE06": 5.04}}}, "changes": {"from": "HfO2, stress-free", "the barrier to uniform reversal by the tetragonal structure, in meV per formula unit": {"r²SCAN+rVV10": -13.3, "r²SCAN": -13.9, "PBEsol": -13.8, "LDA": -14.5, "HSE06": -14.4, "methods_agree_on_the_sign": "yes"}, "the barrier to uniform reversal with the layers changing roles, in meV per formula unit": {"r²SCAN+rVV10": -2.3, "r²SCAN": -0.7, "PBEsol": -2.8, "HSE06": 1.7, "methods_agree_on_the_sign": "too close to tell among these, but there is no value in LDA"}, "the barrier to uniform reversal across the cation planes, in meV per formula unit": {"r²SCAN+rVV10": -10.3, "r²SCAN": -13.2, "PBEsol": -12.8, "LDA": -10.9, "HSE06": -15.2, "methods_agree_on_the_sign": "yes"}, "the barrier on the lowest free path found, in meV per formula unit": {"r²SCAN+rVV10": -12.8, "r²SCAN": -11.9, "PBEsol": -11.7, "LDA": -12.9, "methods_agree_on_the_sign": "yes"}, "the polarisation that reverses by the tetragonal structure, in μC/cm²": {"r²SCAN+rVV10": -5.1, "r²SCAN": -5.2, "PBEsol": -5.3, "LDA": -5.6, "methods_agree_on_the_sign": "yes"}, "the polarisation that reverses across the cation planes, in μC/cm²": {"r²SCAN+rVV10": -1.4, "r²SCAN": -1.1, "PBEsol": -0.9, "LDA": -0.9, "methods_agree_on_the_sign": "yes"}}, "r²SCAN+rVV10_structure_at_the_top_by_the_tetragonal_structure": {"cell_A": [[10.427, 0.0, 0.0], [0.0, 10.168, 0.0], [0.0, 0.0, 10.17]], "fractional_positions": {"Sm": "0.9911 0.0055 0.0218; 0.2535 0.5035 0.2703", "Hf": "0.9947 0.0035 0.5270; 0.0143 0.2473 0.2736; 0.9997 0.2605 0.7740; 0.9921 0.5123 0.0279; 0.9929 0.5024 0.5262; 0.0107 0.7506 0.2739; 0.0021 0.7473 0.7756; 0.2496 0.9999 0.2712; 0.2574 0.0007 0.7677; 0.2368 0.2390 0.0048; 0.2464 0.2450 0.5265; 0.2587 0.5081 0.7797; 0.2458 0.7580 0.0189; 0.2401 0.7378 0.5241; 0.4954 0.0054 0.0194; 0.4882 0.9971 0.5162; 0.5104 0.2392 0.2846; 0.4972 0.2527 0.7750; 0.5158 0.5137 0.0166; 0.4987 0.5021 0.5252; 0.5133 0.7403 0.2767; 0.5019 0.7534 0.7672; 0.7619 0.0073 0.2839; 0.7552 0.0080 0.7709; 0.7369 0.2479 0.0342; 0.7482 0.2472 0.5331; 0.7608 0.5028 0.2798; 0.7567 0.5073 0.7790; 0.7390 0.7619 0.0219; 0.7464 0.7480 0.5248", "O": "0.1460 0.1277 0.1455; 0.0997 0.1021 0.3851; 0.1511 0.1016 0.6314; 0.1121 0.1295 0.8827; 0.1052 0.3694 0.1243; 0.1600 0.3428 0.3799; 0.0852 0.3482 0.6174; 0.1562 0.3660 0.8684; 0.1421 0.6268 0.1258; 0.1028 0.6146 0.3936; 0.1485 0.5993 0.6371; 0.1037 0.6161 0.8841; 0.1035 0.8649 0.1427; 0.1697 0.8538 0.3792; 0.0829 0.8478 0.6226; 0.1519 0.8656 0.8752; 0.3904 0.1715 0.1382; 0.3541 0.1282 0.3962; 0.3997 0.1269 0.6467; 0.3534 0.1268 0.8893; 0.4133 0.3800 0.3884; 0.3438 0.3761 0.6457; 0.3969 0.3813 0.9152; 0.4026 0.6286 0.1419; 0.3688 0.6425 0.4049; 0.3972 0.6253 0.6518; 0.3578 0.6355 0.8966; 0.3345 0.9129 0.1086; 0.4169 0.8969 0.3572; 0.3394 0.8807 0.6206; 0.4037 0.8882 0.8712; 0.6375 0.1135 0.1554; 0.6107 0.1132 0.4076; 0.6447 0.1340 0.6603; 0.5948 0.1459 0.9102; 0.5763 0.3721 0.1481; 0.6633 0.3610 0.3932; 0.5939 0.3790 0.6518; 0.6545 0.3916 0.9058; 0.6542 0.6207 0.1469; 0.6110 0.6107 0.3986; 0.6475 0.6270 0.6498; 0.6072 0.6407 0.8950; 0.5777 0.8565 0.1257; 0.6610 0.8578 0.3799; 0.5908 0.8731 0.6344; 0.6457 0.8939 0.8943; 0.8802 0.1445 0.1602; 0.8570 0.1319 0.4105; 0.8996 0.1302 0.6542; 0.8424 0.1435 0.8963; 0.8392 0.3933 0.1306; 0.9128 0.3874 0.3810; 0.8437 0.3857 0.6411; 0.9086 0.3944 0.8834; 0.8992 0.6322 0.1577; 0.8561 0.6306 0.4056; 0.8953 0.6313 0.6519; 0.8528 0.6328 0.9070; 0.8322 0.8865 0.1379; 0.9142 0.8894 0.3765; 0.8342 0.8967 0.6198; 0.8890 0.8773 0.8687"}}, "run_times": ["tighter r²SCAN+rVV10 relaxations of the phases in our DFT code, 15 runs (95 atoms): 70 to 417 s each on 8 vCPUs (Intel Xeon).", "one route's r²SCAN+rVV10 relaxations and elastic bands in our DFT code, with starts and steps from PET-MAD, 3 runs (95 atoms): 2,054 to 2,522 s each on 4 vCPUs (AMD EPYC).", "one route's r²SCAN+rVV10 relaxations and elastic bands in our DFT code, with starts and steps from PET-MAD (95 atoms): 506 s on 16 vCPUs (AMD EPYC).", "a search for paths with PET-MAD, and its r²SCAN+rVV10 saddles in our DFT code (95 atoms): 2,019 s on 8 vCPUs (AMD EPYC).", "a search for paths with PET-MAD, and its r²SCAN+rVV10 saddles in our DFT code (95 atoms): 1,819 s on 16 vCPUs (AMD EPYC).", "r²SCAN+rVV10 single points in our DFT code, with a search for lower electronic states and Bader charges (95 atoms): 895 s on 16 vCPUs (AMD EPYC).", "the phases, bands and saddle relaxed again in r²SCAN, in our DFT code, with steps from PET-MAD (95 atoms): 2,150 s on 8 vCPUs (AMD EPYC).", "tighter r²SCAN relaxations of the phases in our DFT code (95 atoms): 1,063 s on 8 vCPUs (Intel Xeon).", "r²SCAN single points in our DFT code, with a search for lower electronic states (95 atoms): 568 s on 16 vCPUs (AMD EPYC).", "the phases, bands and saddle relaxed again in PBEsol, in our DFT code, with steps from PET-MAD (95 atoms): 1,623 s on 8 vCPUs (AMD EPYC).", "tighter PBEsol relaxations of the phases in our DFT code (95 atoms): 826 s on 8 vCPUs (Intel Xeon).", "PBEsol single points in our DFT code, with a search for lower electronic states (95 atoms): 215 s on 16 vCPUs (AMD EPYC).", "the phases, bands and saddle relaxed again in LDA, in our DFT code, with steps from PET-MAD (95 atoms): 1,865 s on 8 vCPUs (AMD EPYC).", "tighter LDA relaxations of the phases in our DFT code (95 atoms): 225 s on 8 vCPUs (Intel Xeon).", "LDA single points in our DFT code, with a search for lower electronic states (95 atoms): 215 s on 16 vCPUs (AMD EPYC).", "HSE06 single points in our DFT code, with a search for lower electronic states (95 atoms): 107 s on one H200.", "r²SCAN+rVV10 single points in our DFT code, with a search for lower electronic states and Berry phases (95 atoms): 1,819 s on 8 vCPUs (AMD EPYC).", "r²SCAN single points in our DFT code, with a search for lower electronic states and Berry phases (95 atoms): 1,047 s on 16 vCPUs (AMD EPYC).", "PBEsol single points in our DFT code, with a search for lower electronic states and Berry phases (95 atoms): 822 s on 16 vCPUs (AMD EPYC).", "LDA single points in our DFT code, with a search for lower electronic states and Berry phases (95 atoms): 540 s on 16 vCPUs (AMD EPYC).", "r²SCAN+rVV10 single points in our DFT code, with a search for lower electronic states, 2 runs (95 atoms): 156 to 255 s each on 16 vCPUs (AMD EPYC, Intel Xeon).", "r²SCAN+rVV10 single points in our DFT code, with a search for lower electronic states (95 atoms): 299 s on 8 vCPUs (AMD EPYC).", "one route's r²SCAN+rVV10 relaxations and elastic bands in our DFT code, with starts and steps from PET-MAD (95 atoms): 5,402 s on 8 vCPUs (Intel Xeon).", "HSE06 single points in our DFT code, with a search for lower electronic states (95 atoms): 82 s on one H100."]}